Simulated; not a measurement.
{"formula": "Ti3Al", "space_group": "Pm-3m", "property": "magnetic moments under pressure", "method": {"name": "r²SCAN, from cells of slightly less and more volume with the shape and atoms relaxed, at 0 K", "program": "dft", "known_error": "In our tests of r²SCAN on three strongly magnetic metals, the net moment's fall with pressure was within 12% of the measured one in two of them, but three times too small in YFe₂, and in 29 crystals whose d ln m/d ln V was 1 or more, another meta-GGA found no magnetic order in half, and typically differed by a factor of two in the rest."}, "caution": "The crystal's structure or ground state is in some doubt; see the notes after the results.", "structure": {"cell": {"a": 4.048}, "sites": [["Ti", "3c", 0, 0.5, 0.5], ["Al", "1a", 0, 0, 0]], "relaxed_in": "r²SCAN", "starting_structure": "a calculated one from the Alexandria database"}, "values": {"log_moment_slope_with_log_volume": 7.23, "hydrostatic_bulk_modulus_GPa": 108}, "measured": ["Measured on Ti3Al (P63/mmc): bulk modulus 113 GPa."], "ground_state": {"method": "r²SCAN", "program": "dft", "energy_above_hull_meV_per_atom": 28, "magnetic_order": "antiferromagnetic"}, "notes_on_the_results": {"notes": ["With 2% less and more volume (steps of 0.02 in ln V), and the shape and atoms relaxed, in the same magnetic order, the pressure changes by +2.24 and −2.08 GPa, which is a bulk modulus of 108 GPa.", "The integral of the spin density's size, which is 0.33 μB per atom, changes by −15.29% when squeezed and by +13.62% when stretched, so d ln m/d ln V is 7.23.", "The remaining notes are on the crystal's structure and ground state.", "The crystal lies 28 meV per atom above another structure of this formula, one from the Materials Project in space group P6_3/mmc.", "DFT often gives a metal weak moments that the real one lacks, so this one's may not be real.", "In its magnetic order, a distortion strains the crystal by up to 0.4%, which is averaged out in the structure that is given."]}, "run_times": {"this_property": ["r²SCAN relaxation in a fixed cell, 5 runs (8 atoms, 648 k-points, spin-polarised, 1 step): 9 to 17 s each on 16 vCPUs, summing to 66 s."]}}